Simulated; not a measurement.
{"formula": "NbV2Sn", "space_group": "P4/mmm", "property": "magnetocrystalline anisotropy and orbital moments", "method": {"name": "r²SCAN with spin–orbit coupling, in the projected form, by second variation, summed by tetrahedra, without the spins' canting", "program": "dft", "known_error": "On 20 ferromagnetic metals in our tests, given their measured structures and orders, it had the measured easy direction for 16 and the anisotropy constant within a factor of two for 10, but another order can reverse its sign. r²SCAN has no unique form for spins that can tilt. On 60 random magnets with small cells, in the DFT code but with smearing, older PAW data and coarser k-meshes, the spin–orbit part in its multicollinear form, which we trust less, differed from the projected form's by a median of 21%, and had the other sign for 6."}, "notes": ["The anisotropy is for 0 K, and includes the dipolar energy. We haven't tested the orbital moments against measurements.", "The remaining notes are on the crystal's structure and ground state.", "r²SCAN can give a metal moments that are too large, or that the real one lacks, and can choose the wrong order."], "structure": {"cell": {"a": 4.363, "c": 3.479}, "sites": [["Nb", "1a", 0, 0, 0], ["V", "2e", 0, 0.5, 0.5], ["Sn", "1c", 0.5, 0.5, 0]], "relaxed_in": "r²SCAN", "starting_structure": "a calculated one from the Alexandria database"}, "values": {"anisotropy_constant_MJ_per_m3": 0.1, "anisotropy_energy_meV_per_magnetic_atom": 0.021, "easy_axis": "c", "direction_is_clear_of_the_k_point_error": true, "orbital_moments_μB": {"spins along c": {"V": -0.024}, "spins along a": {"V": -0.023}}}, "ground_state": {"method": "r²SCAN", "program": "dft", "energy_above_hull_meV_per_atom": 35, "magnetic_order": "antiferromagnetic"}, "notes_on_the_results": {"notes": ["In the calculated order, spins are opposed in all of the V–V pairs at 3.08 Å and in all at 3.48 Å. The real crystal's pattern can be another.", "Spin–orbit coupling is added to the collinear state by second variation. In r²SCAN the spin moments within atomic spheres are V ±1.51 μB.", "The easy axis is c. Spins at right angles to it, along a, cost 0.0208 meV per magnetic atom more, so K = 0.101 MJ/m³, to within about 0.010 from the k-points and how they are summed.", "In meV per magnetic atom, the energy along a less that along c is made of +0.0159 from spin–orbit coupling in second variation with smearing, −0.0006 from removing the smearing and +0.0055 from the dipolar fields between the atoms (without a sample's shape). Half the change in each element's spin–orbit energy is Nb +0.0094, V −0.0102, Sn +0.0166. That splits what two elements cause together equally between them, and would add up to the first part if second order were exact.", "Orbital moments are means over a site's atoms, projected on orthogonalised (Löwdin) atomic orbitals, in second variation, and positive where parallel to the atom's spin.", "The dipolar part is summed over the spin density of the run without spin–orbit coupling. It leaves out each atom's field on itself, taking an atom to be all the points that lie nearest to it. With touching spheres as the atoms, it would be +0.0057 meV per magnetic atom, in place of +0.0055.", "In its projected form, r²SCAN sees the spin density only along the direction that is being tested, so a tilt of the spins away from that direction has no exchange field. Symmetry lets the spins cant when they lie along some of these directions. The projected form leaves out the energy of that canting, which can exceed the whole anisotropy, and reverse its sign.", "The finest k-mesh has 3,456 points. The directions' energies are summed on it by tetrahedra, which have no smearing but converge more slowly with the k-mesh. The density, the spin and orbital moments and the elements' shares have a Gaussian smearing of 0.1 eV. The PAW data and the cutoff, of 429 eV, are the defaults of the DFT code."]}, "run_times": {"this_property": ["r²SCAN single point (8 atoms, 432 k-points, spin-polarised): 28 s on 4 vCPUs (Intel Xeon).", "NumPy and SciPy, dipolar sum over the spin density: 5 s on 4 vCPUs (Intel Xeon).", "r²SCAN single point with force-theorem magnetic anisotropy, continued from the converged state (8 atoms, 432 k-points, 3,456-point k-mesh for the non-self-consistent bands, spin-polarised): 4.3 min on 4 vCPUs (Intel Xeon).", "Together these used 19 vCPU-minutes."]}}